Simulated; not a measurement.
{"formula": "Zr6Zn5Sn", "space_group": "Immm", "property": "Mössbauer parameters", "of": {"nucleus": "119Sn"}, "method": {"name": "r²SCAN", "program": "dft", "known_error": "In our tests its isomer shifts missed 27 measured ones by 0.12 mm/s on average, and its splittings were typically a quarter off, and too large for tin(II)."}, "notes": ["The parameters are for atoms at rest. Velocities are for the γ ray of 23.87 keV. The splitting has the sign of eQVzz, for the excited level's tabulated quadrupole moment Q of −132 mb (Stone, IAEA, INDC(NDS)-0833, 2021).", "The isomer shift is against CaSnO₃ or SnO₂, from the density at the nucleus by a straight line that is fitted to the measured shifts of 27 sites. How well it ranks similar crystals hasn't been tested.", "Spin–orbit coupling is left out, which can move the gradients at and beside Sn. In our tests it moved some heavy elements' by next to nothing, and Bi's in Bi₂Se₃ by over half."], "structure": {"cell": {"a": 4.389, "b": 7.86, "c": 13.193}, "sites": [["Zr", "4g", 0, 0.236, 0], ["Zr", "8l", 0, 0.2562, 0.3317], ["Zn", "2b", 0, 0.5, 0.5], ["Zn", "4i", 0, 0, 0.1714], ["Zn", "4j", 0.5, 0, 0.3308], ["Sn", "2c", 0.5, 0.5, 0]], "relaxed_in": "r²SCAN", "starting_structure": "a calculated one from the Alexandria database"}, "values": {"sites": {"Sn": {"isomer_shift_mm_per_s": 1.66, "quadrupole_splitting_mm_per_s": 0.91, "Vzz_1e21_V_per_m2": -10.9, "asymmetry": 0.21, "Vzz_axis": "along b"}}}, "ground_state": {"method": "r²SCAN", "program": "dft", "energy_above_hull_meV_per_atom": 76, "magnetic_order": "none"}, "notes_on_the_results": {"notes": ["By Löwdin's projections, Sn's valence shell holds 1.37 s and 3.40 p electrons, of which the p orbital along the axis of Vzz holds 1.12 electrons, and the two across it 1.14 each on average. These counts move charge from anions to cations, so they compare only between sites with like neighbours, and to about 0.03 electron. In our tests an imbalance of under 0.2 electron followed the gradient poorly. In a few test crystals an s electron was worth about +3.6 mm/s of shift, and a p electron −0.4."]}, "run_times": {"this_property": ["r²SCAN single point with electric field gradients (12 atoms, 960 k-points): 19 s on 16 vCPUs (AMD EPYC).", "r²SCAN single point with electric field gradients (12 atoms, 384 k-points): 33 s on 4 vCPUs (AMD EPYC).", "r²SCAN single point (12 atoms, 384 k-points, spin-polarised): 51 s on 16 vCPUs (AMD EPYC).", "Together these used 21 vCPU-minutes."]}}